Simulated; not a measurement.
{"material": "V₂Ga₅ on 6H-SiC(0001)", "family": "contacts to silicon carbide", "design": {"semiconductor": "6H-SiC", "face": "(0001)", "contact": "V2Ga5"}, "name": "V₂Ga₅ on 6H-SiC(0001)", "semiconductor": "6H-SiC", "semiconductor_face": "(0001)", "contact": "V2Ga5", "contact_structure": "relaxed from COD 9008112", "contact_space_group": "P4/mbm", "spin": "none, so any magnetic order is left out", "terminating_element": null, "segregated_element": null, "method": "Periodic cells of alternating semiconductor and contact, each with two interfaces and its own orientation of the contact, which takes the strain. The learned potential PET-MAD chose each cell's endings and arrangement. Our DFT code then relaxed all but the semiconductor's middle in r²SCAN (PAW, 480 eV). A barrier joins r²SCAN's Fermi level to the bulk's HSE06 band edges through the electrostatic potential in that middle, with spin–orbit coupling in the valence edge. It is the named face's, and the interface energy is the mean of that face's and the opposite one's. The interface energy is against the bulk semiconductor and the strained contact, whose strain energy is the learned potential's, at the chemical potentials given, which are in the middle of any range that is left free, and against the pure element for any added atoms. That with no reservoir has each cell at the potentials that favour it least, of those that the two crystals allow. A relaxation has settled once its forces are under 0.12 eV/Å and the next step promises under 0.03 eV, or once they are under 0.35 eV/Å and two steps have gained under 0.03 eV.", "check_against_measurements": {"summary": "This method failed its comparison with measurements on such contacts. Against 8 published barriers of cleanly laid or reacted contacts on bare 6H-SiC, it was 0.39 eV off (root mean square), and 0.18 eV too high on average. Seven more, on oxygen-covered 3C-SiC, were 0.71 eV too low. Over all 15, the difference between two contacts was 0.51 eV off, which is worse than the 0.41 eV of predicting none, and had the right sign in only 12 of 23 pairs that differ by 0.2 eV or more. Most compounds, and interface energies, are unchecked. The calculated gaps are 0.11 to 0.14 eV under the measured ones in Hara's thesis (Kyoto University). So these values are this method's, and aren't known to be a real contact's.", "properties": {}}, "notes": ["on this polar face the barrier is rough, as the potential's slope in the semiconductor's middle is followed in a straight line to the face", "every interface is clean and at 0 K; the search lets the outer 3 to 4 Å of each crystal mix, which for a reactive metal can take up most or all of the contact, as that may be only 11 Å thick", "the search is short and can miss the lowest arrangement, and the barriers have no image lowering or band bending", "the k-mesh is shifted to leave out the zone's centre, so states at a band's very edge aren't sampled; a negative barrier means that the Fermi level lies in the band, and its size is rough", "VASP supplied the band edges' small steps from the k-mesh to the true extrema, and the spin–orbit shift", "the search could add or remove outer atoms, so the element that meets the contact needn't be the one that usually ends this face"], "electron_barrier_eV": 1.09, "hole_barrier_eV": 1.82, "hse06_band_gap_eV": 2.91, "interface_energy_J_per_m2": 1.74, "interface_energy_with_no_reservoir_J_per_m2": 1.84, "values_are": "means over the cells", "cells_without_a_result": 0, "barrier_standard_error_eV": 0.19, "barrier_standard_error_is": "from the 0.27 eV by which such a contact's cells usually scatter", "chemical_potentials_against_the_elements_eV": {"Si": -0.36, "C": -0.36, "V": -0.47, "Ga": -0.19}, "cells": [{"contact_face": "(110)", "contact_strains_percent": [0.4, -2.3], "area_angstrom2": 65.6, "formula": "C72Ga60Si72V24", "electron_barrier_eV": 1.07, "hole_barrier_eV": 1.84, "interface_energy_J_per_m2": 1.72, "rough_electron_barrier_at_the_opposite_face_eV": 1.5, "k_mesh": [6, 2, 1], "largest_force_eV_per_angstrom": 0.111, "relaxation_settled": true, "thickest_mixed_layer_angstrom": 0.0, "contact_atoms": 84, "contact_atoms_over_3.6_angstrom_from_the_semiconductors": 64, "structure_from_the_learned_potential": {"lattice_angstrom": [[0.0, 5.329, 0.0], [-12.307, 0.0, 0.0], [1.602, 0.689, 41.932]], "species": ["Ga", "Ga", "Ga", "Ga", "V", "V", "V", "V", "Ga", "Ga", "Ga", "Ga", "Ga", "Ga", "Ga", "Ga", "V", "V", "C", "C", "C", "C", "C", "C", "C", "C", "Si", "Si", "Si", "Si", "Si", "Si", "Si", "Si", "C", "C", "C", "C", "C", "C", "C", "C", "Si", "Si", "Si", "Si", "Si", "Si", "Si", "Si", "C", "C", "C", "C", "C", "C", "C", "C", "Si", "Si", "Si", "Si", "Si", "Si", "Si", "Si", "C", "C", "C", "C", "C", "C", "C", "C", "Si", "Si", "Si", "Si", "Si", "Si", "Si", "Si", "C", "C", "C", "C", "C", "C", "C", "C", "Si", "Si", "Si", "Si", "Si", "Si", "Si", "Si", "C", "C", "C", "C", "C", "C", "C", "C", "Si", "Si", "Si", "Si", "Si", "Si", "Si", "Si", "C", "C", "C", "C", "C", "C", "C", "C", "Si", "Si", "Si", "Si", "Si", "Si", "Si", "Si", "C", "C", "C", "C", "C", "C", "C", "C", "Si", "Si", "Si", "Si", "Si", "Si", "Si", "Si", "C", "C", "C", "C", "C", "C", "C", "C", "Si", "Si", "Si", "Si", "Si", "Si", "Si", "Si", "V", "V", "Ga", "Ga", "Ga", "Ga", "Ga", "Ga", "Ga", "Ga", "V", "V", "V", "V", "Ga", "Ga", "Ga", "Ga", "Ga", "Ga", "Ga", "Ga", "Ga", "Ga", "Ga", "Ga", "V", "V", "V", "V", "Ga", "Ga", "Ga", "Ga", "Ga", "Ga", "Ga", "Ga", "Ga", "Ga", "V", "V", "Ga", "Ga", "V", "V", "Ga", "Ga", "Ga", "Ga", "Ga", "Ga", "Ga", "Ga", "V", "V", "V", "V", "Ga", "Ga", "Ga", "Ga", "Ga", "Ga", "Ga", "Ga"], "cartesian_positions_angstrom": [[-10.06, 3.551, -14.459], [-9.995, 0.887, -14.466], [-3.671, 0.926, -14.416], [-4.069, 3.588, -14.421], [-12.241, 2.198, -14.388], [-12.24, 4.905, -14.381], [-7.814, 4.865, -14.391], [-7.814, 2.24, -14.385], [-1.873, 3.548, -13.2], [-5.876, 0.883, -13.207], [-1.597, 0.925, -12.564], [-6.143, 3.586, -12.59], [-11.288, 0.837, -12.286], [-8.753, 3.507, -12.29], [-11.846, 3.509, -12.262], [-8.196, 0.849, -12.261], [-3.919, 2.252, -12.176], [-3.841, 4.913, -12.184], [-4.554, 0.878, -10.446], [-3.142, 3.544, -10.448], [-1.521, 0.883, -10.388], [-6.164, 3.547, -10.397], [-10.781, 0.878, -10.343], [-9.22, 3.542, -10.342], [-12.278, 3.539, -10.339], [-7.724, 0.873, -10.344], [-1.553, 4.424, -9.84], [-6.144, 1.757, -9.842], [-4.645, 4.43, -9.747], [-0.009, 1.77, -9.741], [-10.758, 4.436, -9.741], [-3.045, 1.765, -9.753], [-9.243, 1.771, -9.741], [-7.683, 4.433, -9.748], [-1.547, 4.436, -7.911], [-6.147, 1.772, -7.914], [-4.62, 4.452, -7.864], [-10.762, 4.436, -7.856], [-3.074, 1.788, -7.866], [-0.006, 1.772, -7.855], [-9.238, 1.772, -7.856], [-7.686, 4.436, -7.86], [-3.071, 0.001, -7.252], [-4.622, 2.664, -7.252], [-0.008, 5.321, -7.246], [-7.685, 2.657, -7.247], [-1.539, 2.673, -7.24], [-6.156, 0.009, -7.24], [-10.772, 2.66, -7.224], [-9.228, -0.004, -7.226], [-9.23, -0.002, -5.336], [-10.77, 2.662, -5.335], [-6.154, 5.333, -5.345], [-7.69, 2.661, -5.348], [-3.075, 5.331, -5.352], [-4.619, 2.666, -5.352], [-0.004, -0.004, -5.347], [-1.54, 2.668, -5.345], [-10.771, 4.44, -4.719], [-0.003, 1.774, -4.721], [-7.69, 4.438, -4.722], [-9.228, 1.775, -4.719], [-4.615, 4.443, -4.726], [-6.154, 1.777, -4.72], [-1.54, 4.442, -4.72], [-3.078, 1.778, -4.725], [-10.768, 4.441, -2.831], [0.0, 1.776, -2.831], [-7.692, 4.441, -2.831], [-9.23, 1.776, -2.831], [-4.615, 4.441, -2.831], [-6.153, 1.776, -2.831], [-1.538, 4.441, -2.831], [-3.077, 1.776, -2.831], [0.0, 3.553, -2.204], [-1.538, 0.888, -2.204], [-9.23, 3.553, -2.204], [-10.768, 0.888, -2.204], [-6.153, 3.553, -2.204], [-7.692, 0.888, -2.204], [-3.077, 3.553, -2.204], [-4.615, 0.888, -2.204], [0.0, 3.553, -0.317], [-1.538, 0.888, -0.317], [-9.23, 3.553, -0.317], [-10.768, 0.888, -0.317], [-6.153, 3.553, -0.317], [-7.692, 0.888, -0.317], [-3.077, 3.553, -0.317], [-4.615, 0.888, -0.317], [-9.23, 0.0, 0.314], [-10.768, 2.664, 0.314], [-6.153, 5.329, 0.314], [-7.692, 2.664, 0.314], [-3.077, 5.329, 0.314], [-4.615, 2.664, 0.314], [0.0, 0.0, 0.314], [-1.538, 2.664, 0.314], [-9.23, 0.0, 2.206], [-10.768, 2.664, 2.206], [-6.153, 5.329, 2.206], [-7.692, 2.664, 2.206], [-3.077, 5.329, 2.206], [-4.615, 2.664, 2.206], [0.0, 0.0, 2.206], [-1.538, 2.664, 2.206], [0.0, 3.553, 2.831], [-1.538, 0.888, 2.831], [-9.23, 3.553, 2.831], [-10.768, 0.888, 2.831], [-6.153, 3.553, 2.831], [-7.692, 0.888, 2.831], [-3.077, 3.553, 2.831], [-4.615, 0.888, 2.831], [-0.005, 3.552, 4.727], [-1.543, 0.884, 4.732], [-9.232, 3.558, 4.714], [-10.776, 0.891, 4.719], [-6.146, 3.556, 4.718], [-7.691, 0.893, 4.714], [-3.072, 3.549, 4.732], [-4.61, 0.888, 4.727], [-10.773, 4.443, 5.339], [-0.009, 1.776, 5.352], [-7.688, 4.444, 5.327], [-9.235, 1.78, 5.328], [-4.607, 4.44, 5.351], [-6.15, 1.779, 5.338], [-1.54, 4.438, 5.367], [-3.076, 1.774, 5.366], [-9.242, 1.778, 7.208], [-7.68, 4.442, 7.207], [-6.152, 1.779, 7.226], [-10.77, 4.442, 7.227], [-0.018, 1.776, 7.254], [-4.598, 4.44, 7.251], [-3.078, 1.778, 7.279], [-1.536, 4.442, 7.28], [-9.22, 5.328, 7.821], [-7.702, 2.664, 7.821], [-6.141, 5.328, 7.843], [-10.781, 2.664, 7.847], [-12.295, 5.333, 7.883], [-4.626, 2.668, 7.882], [-3.073, 5.333, 7.907], [-1.543, 2.669, 7.911], [-9.195, 5.322, 9.704], [-7.727, 2.657, 9.704], [-6.134, 5.322, 9.73], [-10.79, 2.658, 9.736], [-12.26, 5.328, 9.796], [-4.662, 2.662, 9.796], [-3.079, 0.006, 9.845], [-1.542, 2.671, 9.856], [-9.249, 1.758, 10.318], [-7.671, 4.422, 10.319], [-6.216, 1.757, 10.357], [-10.706, 4.424, 10.362], [-1.492, 4.46, 10.433], [-3.126, 1.789, 10.438], [-12.299, 1.763, 10.458], [-4.626, 4.427, 10.454], [-2.157, 2.819, 12.448], [-2.387, 0.158, 12.476], [-6.774, 1.606, 12.684], [-10.095, 4.27, 12.683], [-7.093, 4.284, 12.678], [-9.768, 1.62, 12.684], [-4.556, 4.199, 13.046], [-0.0, 1.535, 13.062], [-4.343, 1.584, 13.434], [-0.214, 4.244, 13.446], [-6.195, 2.953, 14.855], [-10.663, 0.288, 14.857], [-6.202, 0.263, 14.872], [-10.659, 2.931, 14.875], [-2.147, 1.54, 14.753], [-2.415, 4.201, 14.754], [-8.452, 4.271, 14.837], [-8.409, 1.607, 14.835], [-0.14, 4.262, 16.249], [-0.096, 1.597, 16.317], [-4.46, 4.26, 16.321], [-4.415, 1.594, 16.249], [-9.861, 4.257, 17.087], [-9.839, 1.592, 17.082], [-7.021, 4.258, 17.083], [-7.001, 1.595, 17.084], [-2.278, 2.914, 17.072], [-2.276, 0.251, 17.075], [-8.427, 2.924, 18.897], [-8.43, 0.259, 18.897], [-0.866, 4.246, 18.91], [-0.855, 1.582, 18.912], [-3.693, 4.252, 18.912], [-3.681, 1.588, 18.91], [-10.611, 4.254, 19.711], [-10.612, 1.59, 19.706], [-6.246, 4.253, 19.706], [-6.247, 1.589, 19.711], [-2.278, 4.252, 21.155], [-2.272, 1.588, 21.155], [-4.477, 2.92, 21.163], [-4.477, 0.26, 21.163], [-8.428, 4.254, 21.168], [-8.43, 1.59, 21.169], [-0.071, 2.923, 21.165], [-0.071, 0.255, 21.166], [-6.246, 4.253, 22.629], [-6.246, 1.589, 22.619], [-10.61, 4.251, 22.623], [-10.61, 1.587, 22.633], [-3.7, 4.252, 23.411], [-3.678, 1.586, 23.408], [-0.87, 4.254, 23.408], [-0.85, 1.59, 23.411], [-8.426, 2.918, 23.441], [-8.427, 0.253, 23.441], [-2.274, 2.925, 25.23], [-2.271, 0.26, 25.23], [-7.02, 4.244, 25.258], [-6.975, 1.579, 25.243], [-9.872, 4.249, 25.245], [-9.83, 1.584, 25.258], [-4.5, 4.248, 25.977], [-4.433, 1.586, 26.052], [-0.108, 4.247, 26.054], [-0.04, 1.579, 25.975]]}, "structure_relaxed_in_r2scan": {"lattice_angstrom": [[0.0, 5.329, 0.0], [-12.307, 0.0, 0.0], [1.606, 0.746, 41.972]], "species": ["Ga", "Ga", "Ga", "Ga", "V", "V", "V", "V", "Ga", "Ga", "Ga", "Ga", "Ga", "Ga", "Ga", "Ga", "V", "V", "C", "C", "C", "C", "C", "C", "C", "C", "Si", "Si", "Si", "Si", "Si", "Si", "Si", "Si", "C", "C", "C", "C", "C", "C", "C", "C", "Si", "Si", "Si", "Si", "Si", "Si", "Si", "Si", "C", "C", "C", "C", "C", "C", "C", "C", "Si", "Si", "Si", "Si", "Si", "Si", "Si", "Si", "C", "C", "C", "C", "C", "C", "C", "C", "Si", "Si", "Si", "Si", "Si", "Si", "Si", "Si", "C", "C", "C", "C", "C", "C", "C", "C", "Si", "Si", "Si", "Si", "Si", "Si", "Si", "Si", "C", "C", "C", "C", "C", "C", "C", "C", "Si", "Si", "Si", "Si", "Si", "Si", "Si", "Si", "C", "C", "C", "C", "C", "C", "C", "C", "Si", "Si", "Si", "Si", "Si", "Si", "Si", "Si", "C", "C", "C", "C", "C", "C", "C", "C", "Si", "Si", "Si", "Si", "Si", "Si", "Si", "Si", "C", "C", "C", "C", "C", "C", "C", "C", "Si", "Si", "Si", "Si", "Si", "Si", "Si", "Si", "V", "V", "Ga", "Ga", "Ga", "Ga", "Ga", "Ga", "Ga", "Ga", "V", "V", "V", "V", "Ga", "Ga", "Ga", "Ga", "Ga", "Ga", "Ga", "Ga", "Ga", "Ga", "Ga", "Ga", "V", "V", "V", "V", "Ga", "Ga", "Ga", "Ga", "Ga", "Ga", "Ga", "Ga", "Ga", "Ga", "V", "V", "Ga", "Ga", "V", "V", "Ga", "Ga", "Ga", "Ga", "Ga", "Ga", "Ga", "Ga", "V", "V", "V", "V", "Ga", "Ga", "Ga", "Ga", "Ga", "Ga", "Ga", "Ga"], "cartesian_positions_angstrom": [[-10.081, 3.514, -14.448], [-9.972, 0.849, -14.455], [-3.671, 0.856, -14.434], [-4.066, 3.518, -14.437], [-12.247, 2.129, -14.378], [-12.244, 4.901, -14.379], [-7.806, 4.795, -14.383], [-7.809, 2.234, -14.383], [-1.873, 3.517, -13.194], [-5.872, 0.852, -13.213], [-1.593, 0.882, -12.529], [-6.15, 3.545, -12.556], [-11.276, 0.838, -12.288], [-8.768, 3.503, -12.291], [-11.856, 3.501, -12.263], [-8.178, 0.838, -12.263], [-3.896, 2.179, -12.174], [-3.862, 4.848, -12.178], [-4.545, 0.88, -10.456], [-3.144, 3.547, -10.456], [-1.523, 0.884, -10.387], [-6.162, 3.551, -10.399], [-10.776, 0.875, -10.35], [-9.223, 3.54, -10.347], [-12.284, 3.531, -10.331], [-7.714, 0.871, -10.337], [-1.549, 4.422, -9.834], [-6.14, 1.758, -9.838], [-4.642, 4.428, -9.741], [-0.003, 1.764, -9.737], [-10.762, 4.434, -9.74], [-3.044, 1.766, -9.744], [-9.238, 1.769, -9.741], [-7.688, 4.433, -9.746], [-1.55, 4.433, -7.905], [-6.144, 1.772, -7.909], [-4.62, 4.452, -7.865], [-10.761, 4.438, -7.853], [-3.071, 1.787, -7.865], [-0.003, 1.772, -7.85], [-9.237, 1.774, -7.854], [-7.686, 4.438, -7.856], [-3.071, 0.0, -7.247], [-4.62, 2.664, -7.249], [-0.008, 5.32, -7.248], [-7.684, 2.659, -7.249], [-1.536, 2.67, -7.236], [-6.155, 0.008, -7.239], [-10.769, 2.661, -7.226], [-9.228, -0.003, -7.228], [-9.229, -0.001, -5.337], [-10.768, 2.663, -5.335], [-6.154, 5.334, -5.344], [-7.688, 2.662, -5.349], [-3.075, 5.33, -5.348], [-4.617, 2.666, -5.35], [-0.003, -0.004, -5.349], [-1.538, 2.668, -5.342], [-10.77, 4.44, -4.718], [-0.0, 1.774, -4.72], [-7.69, 4.44, -4.721], [-9.228, 1.775, -4.718], [-4.615, 4.443, -4.724], [-6.153, 1.778, -4.719], [-1.538, 4.442, -4.719], [-3.077, 1.778, -4.723], [-10.768, 4.441, -2.831], [0.0, 1.776, -2.831], [-7.692, 4.441, -2.831], [-9.23, 1.776, -2.831], [-4.615, 4.441, -2.831], [-6.153, 1.776, -2.831], [-1.538, 4.441, -2.831], [-3.077, 1.776, -2.831], [0.0, 3.553, -2.204], [-1.538, 0.888, -2.204], [-9.23, 3.553, -2.204], [-10.768, 0.888, -2.204], [-6.153, 3.553, -2.204], [-7.692, 0.888, -2.204], [-3.077, 3.553, -2.204], [-4.615, 0.888, -2.204], [0.0, 3.553, -0.317], [-1.538, 0.888, -0.317], [-9.23, 3.553, -0.317], [-10.768, 0.888, -0.317], [-6.153, 3.553, -0.317], [-7.692, 0.888, -0.317], [-3.077, 3.553, -0.317], [-4.615, 0.888, -0.317], [-9.23, 0.0, 0.314], [-10.768, 2.664, 0.314], [-6.153, 5.329, 0.314], [-7.692, 2.664, 0.314], [-3.077, 5.329, 0.314], [-4.615, 2.664, 0.314], [0.0, 0.0, 0.314], [-1.538, 2.664, 0.314], [-9.23, 0.0, 2.206], [-10.768, 2.664, 2.206], [-6.153, 5.329, 2.206], [-7.692, 2.664, 2.206], [-3.077, 5.329, 2.206], [-4.615, 2.664, 2.206], [0.0, 0.0, 2.206], [-1.538, 2.664, 2.206], [0.0, 3.553, 2.831], [-1.538, 0.888, 2.831], [-9.23, 3.553, 2.831], [-10.768, 0.888, 2.831], [-6.153, 3.553, 2.831], [-7.692, 0.888, 2.831], [-3.077, 3.553, 2.831], [-4.615, 0.888, 2.831], [-0.004, 3.55, 4.725], [-1.542, 0.884, 4.724], [-9.233, 3.554, 4.718], [-10.771, 0.887, 4.718], [-6.153, 3.551, 4.717], [-7.691, 0.889, 4.718], [-3.074, 3.548, 4.724], [-4.614, 0.884, 4.725], [-10.773, 4.441, 5.347], [-0.006, 1.77, 5.348], [-7.691, 4.44, 5.339], [-9.234, 1.776, 5.34], [-4.612, 4.434, 5.348], [-6.151, 1.776, 5.347], [-1.54, 4.439, 5.358], [-3.078, 1.774, 5.358], [-9.238, 1.772, 7.225], [-7.688, 4.435, 7.222], [-6.151, 1.773, 7.238], [-10.773, 4.436, 7.24], [-0.009, 1.766, 7.24], [-4.61, 4.43, 7.239], [-3.078, 1.774, 7.257], [-1.541, 4.438, 7.258], [-9.224, 5.321, 7.847], [-7.701, 2.658, 7.847], [-6.145, 5.32, 7.851], [-10.782, 2.656, 7.857], [-12.307, 5.324, 7.894], [-4.617, 2.659, 7.895], [-3.084, 5.328, 7.885], [-1.536, 2.664, 7.884], [-9.21, 5.31, 9.738], [-7.713, 2.645, 9.738], [-6.149, 5.31, 9.735], [-10.782, 2.644, 9.748], [-12.294, 5.31, 9.817], [-4.63, 2.647, 9.818], [-3.1, -0.006, 9.789], [-1.524, 2.656, 9.788], [-9.249, 1.751, 10.356], [-7.674, 4.415, 10.355], [-6.193, 1.741, 10.388], [-10.729, 4.407, 10.393], [-1.556, 4.441, 10.447], [-3.066, 1.775, 10.454], [-12.304, 1.757, 10.443], [-4.634, 4.424, 10.444], [-2.222, 2.851, 12.635], [-2.285, 0.194, 12.646], [-6.777, 1.624, 12.726], [-10.087, 4.291, 12.72], [-7.074, 4.296, 12.716], [-9.742, 1.634, 12.726], [-4.539, 4.259, 13.053], [0.015, 1.595, 13.098], [-4.344, 1.612, 13.48], [-0.186, 4.276, 13.495], [-6.179, 2.973, 14.918], [-10.647, 0.3, 14.917], [-6.174, 0.251, 14.914], [-10.654, 2.923, 14.914], [-2.136, 1.58, 14.86], [-2.402, 4.238, 14.854], [-8.444, 4.276, 14.852], [-8.382, 1.611, 14.847], [-0.122, 4.27, 16.329], [-0.061, 1.601, 16.406], [-4.466, 4.266, 16.408], [-4.405, 1.605, 16.326], [-9.86, 4.27, 17.128], [-9.808, 1.605, 17.12], [-7.024, 4.269, 17.124], [-6.975, 1.605, 17.124], [-2.26, 2.93, 17.152], [-2.269, 0.264, 17.151], [-8.416, 2.93, 18.931], [-8.419, 0.268, 18.931], [-0.853, 4.262, 18.962], [-0.842, 1.598, 18.967], [-3.686, 4.261, 18.968], [-3.676, 1.596, 18.962], [-10.594, 4.262, 19.739], [-10.598, 1.598, 19.733], [-6.239, 4.263, 19.735], [-6.242, 1.598, 19.74], [-2.269, 4.261, 21.219], [-2.26, 1.597, 21.218], [-4.486, 2.92, 21.183], [-4.489, 0.272, 21.184], [-8.415, 4.262, 21.219], [-8.423, 1.598, 21.218], [-0.041, 2.937, 21.186], [-0.044, 0.256, 21.184], [-6.221, 4.261, 22.711], [-6.225, 1.597, 22.697], [-10.613, 4.262, 22.699], [-10.617, 1.597, 22.71], [-3.708, 4.262, 23.45], [-3.694, 1.598, 23.453], [-0.835, 4.262, 23.455], [-0.823, 1.596, 23.451], [-8.419, 2.929, 23.485], [-8.419, 0.264, 23.486], [-2.264, 2.932, 25.252], [-2.268, 0.266, 25.252], [-7.029, 4.26, 25.297], [-6.935, 1.597, 25.276], [-9.904, 4.26, 25.279], [-9.814, 1.595, 25.295], [-4.505, 4.261, 25.968], [-4.433, 1.597, 26.054], [-0.098, 4.262, 26.058], [-0.028, 1.596, 25.97]]}}, {"contact_face": "(100)", "contact_strains_percent": [3.6, 0.4], "area_angstrom2": 49.2, "formula": "C54Ga46Si54V16", "electron_barrier_eV": 1.1, "hole_barrier_eV": 1.81, "interface_energy_J_per_m2": 1.77, "rough_electron_barrier_at_the_opposite_face_eV": 1.73, "k_mesh": [6, 4, 1], "largest_force_eV_per_angstrom": 0.064, "relaxation_settled": true, "thickest_mixed_layer_angstrom": 0.0, "contact_atoms": 62, "contact_atoms_over_3.6_angstrom_from_the_semiconductors": 50, "structure_from_the_learned_potential": {"lattice_angstrom": [[0.0, 5.329, 0.0], [-9.23, 0.0, 0.0], [1.351, -1.844, 42.96]], "species": ["Ga", "Ga", "Ga", "Ga", "V", "V", "Ga", "Ga", "Ga", "Ga", "Ga", "Ga", "C", "C", "C", "C", "C", "C", "Si", "Si", "Si", "Si", "Si", "Si", "C", "C", "C", "C", "C", "C", "Si", "Si", "Si", "Si", "Si", "Si", "C", "C", "C", "C", "C", "C", "Si", "Si", "Si", "Si", "Si", "Si", "C", "C", "C", "C", "C", "C", "Si", "Si", "Si", "Si", "Si", "Si", "C", "C", "C", "C", "C", "C", "Si", "Si", "Si", "Si", "Si", "Si", "C", "C", "C", "C", "C", "C", "Si", "Si", "Si", "Si", "Si", "Si", "C", "C", "C", "C", "C", "C", "Si", "Si", "Si", "Si", "Si", "Si", "C", "C", "C", "C", "C", "C", "Si", "Si", "Si", "Si", "Si", "Si", "C", "C", "C", "C", "C", "C", "Si", "Si", "Si", "Si", "Si", "Si", "Ga", "Ga", "Ga", "Ga", "Ga", "Ga", "V", "V", "Ga", "Ga", "Ga", "Ga", "V", "V", "Ga", "Ga", "Ga", "Ga", "Ga", "Ga", "V", "V", "Ga", "Ga", "Ga", "Ga", "V", "V", "Ga", "Ga", "Ga", "Ga", "Ga", "Ga", "V", "V", "Ga", "Ga", "Ga", "Ga", "V", "V", "Ga", "Ga", "Ga", "Ga", "Ga", "Ga", "V", "V"], "cartesian_positions_angstrom": [[-1.215, 0.887, -15.03], [-1.284, 3.551, -14.828], [-5.86, 3.556, -14.43], [-5.951, 0.885, -14.31], [-8.283, 4.838, -14.123], [-8.27, 2.245, -14.11], [-3.103, 3.549, -12.557], [-4.022, 0.88, -12.522], [-1.223, 0.879, -12.416], [-0.316, 3.531, -12.265], [-6.955, 3.485, -12.224], [-7.681, 0.833, -12.155], [-4.578, 0.894, -10.489], [-3.086, 3.557, -10.456], [-6.211, 3.55, -10.381], [-1.499, 0.886, -10.37], [-0.023, 3.545, -10.279], [-7.673, 0.876, -10.229], [-4.63, 4.446, -9.878], [-3.058, 1.788, -9.832], [-6.115, 1.774, -9.789], [-1.563, 4.441, -9.768], [-9.225, 1.776, -9.702], [-7.717, 4.431, -9.676], [-4.622, 4.447, -7.939], [-3.073, 1.785, -7.915], [-6.129, 1.775, -7.884], [-1.558, 4.443, -7.868], [-9.233, 1.768, -7.826], [-7.697, 4.428, -7.814], [-4.605, 2.677, -7.268], [-3.093, 0.009, -7.267], [-6.143, -0.001, -7.246], [-1.548, 2.666, -7.238], [-7.68, 2.648, -7.22], [-0.016, 5.32, -7.214], [-6.15, 5.329, -5.346], [-7.687, 2.655, -5.332], [-3.085, 5.334, -5.358], [-4.611, 2.672, -5.359], [-0.007, -0.006, -5.327], [-1.543, 2.665, -5.341], [-7.69, 4.438, -4.721], [-0.002, 1.774, -4.719], [-4.615, 4.442, -4.724], [-6.145, 1.776, -4.722], [-1.548, 4.441, -4.722], [-3.08, 1.778, -4.725], [-7.692, 4.441, -2.831], [0.0, 1.776, -2.831], [-4.615, 4.441, -2.831], [-6.153, 1.776, -2.831], [-1.538, 4.441, -2.831], [-3.077, 1.776, -2.831], [0.0, 3.553, -2.204], [-1.538, 0.888, -2.204], [-6.153, 3.553, -2.204], [-7.692, 0.888, -2.204], [-3.077, 3.553, -2.204], [-4.615, 0.888, -2.204], [0.0, 3.553, -0.317], [-1.538, 0.888, -0.317], [-6.153, 3.553, -0.317], [-7.692, 0.888, -0.317], [-3.077, 3.553, -0.317], [-4.615, 0.888, -0.317], [-6.153, 5.329, 0.314], [-7.692, 2.664, 0.314], [-3.077, 5.329, 0.314], [-4.615, 2.664, 0.314], [0.0, 0.0, 0.314], [-1.538, 2.664, 0.314], [-6.153, 5.329, 2.206], [-7.692, 2.664, 2.206], [-3.077, 5.329, 2.206], [-4.615, 2.664, 2.206], [0.0, 0.0, 2.206], [-1.538, 2.664, 2.206], [0.0, 3.553, 2.831], [-1.538, 0.888, 2.831], [-6.153, 3.553, 2.831], [-7.692, 0.888, 2.831], [-3.077, 3.553, 2.831], [-4.615, 0.888, 2.831], [0.001, 3.558, 4.72], [-1.538, 0.895, 4.719], [-6.152, 3.548, 4.726], [-7.684, 0.888, 4.722], [-3.083, 3.554, 4.722], [-4.617, 0.884, 4.725], [-7.687, 4.441, 5.348], [0.007, 1.78, 5.334], [-4.621, 4.437, 5.358], [-6.148, 1.773, 5.359], [-1.543, 4.447, 5.334], [-3.082, 1.777, 5.344], [-9.214, 1.782, 7.219], [-1.55, 4.451, 7.219], [-3.086, 1.779, 7.237], [-7.685, 4.443, 7.244], [-4.631, 4.436, 7.261], [-6.142, 1.772, 7.265], [-1.532, 2.665, 7.815], [-9.232, 5.333, 7.832], [-3.098, 5.33, 7.861], [-7.676, 2.667, 7.871], [-4.612, 2.667, 7.906], [-6.159, 5.332, 7.908], [-1.515, 2.662, 9.681], [-0.016, 5.328, 9.72], [-3.12, 5.328, 9.758], [-7.654, 2.668, 9.775], [-6.176, 5.334, 9.841], [-4.596, 2.666, 9.843], [-1.566, 4.428, 10.29], [-9.214, 1.776, 10.336], [-3.021, 1.77, 10.368], [-7.732, 4.435, 10.399], [-6.135, 1.777, 10.494], [-4.64, 4.444, 10.498], [-1.709, 4.347, 12.628], [-2.146, 1.688, 12.633], [-8.815, 1.674, 12.716], [-8.311, 4.338, 12.832], [-5.254, 4.4, 13.06], [-5.846, 1.731, 13.114], [-0.811, 3.032, 14.608], [-0.822, 0.38, 14.608], [-3.193, 4.375, 14.783], [-3.252, 1.71, 14.865], [-7.795, 1.713, 15.219], [-7.84, 4.378, 15.414], [-5.468, 0.395, 15.558], [-5.458, 3.044, 15.558], [-1.228, 1.706, 16.82], [-1.189, 4.37, 16.82], [-3.899, 1.711, 17.335], [-3.893, 4.376, 17.303], [-6.513, 1.711, 17.774], [-6.524, 4.376, 17.782], [-2.247, 0.371, 18.92], [-2.246, 3.049, 18.921], [-9.064, 1.71, 19.123], [-9.062, 4.375, 19.134], [-4.466, 1.708, 19.902], [-4.462, 4.373, 19.897], [-6.863, 0.377, 20.087], [-6.864, 3.04, 20.086], [-1.904, 1.707, 21.184], [-1.906, 4.372, 21.19], [-8.494, 1.709, 21.714], [-8.494, 4.374, 21.715], [-5.848, 1.706, 22.246], [-5.85, 4.37, 22.242], [-0.894, 0.375, 23.341], [-0.893, 3.039, 23.343], [-3.292, 1.706, 23.522], [-3.294, 4.371, 23.544], [-7.912, 1.706, 24.304], [-7.922, 4.371, 24.298], [-5.502, 0.365, 24.512], [-5.5, 3.048, 24.51], [-1.237, 1.705, 25.653], [-1.232, 4.37, 25.647], [-3.832, 1.704, 26.088], [-3.85, 4.369, 26.151], [-6.508, 1.701, 26.608], [-6.563, 4.367, 26.61], [-2.289, 0.392, 27.922], [-2.296, 3.031, 27.931]]}, "structure_relaxed_in_r2scan": {"lattice_angstrom": [[0.0, 5.329, 0.0], [-9.23, 0.0, 0.0], [1.324, -1.825, 42.852]], "species": ["Ga", "Ga", "Ga", "Ga", "V", "V", "Ga", "Ga", "Ga", "Ga", "Ga", "Ga", "C", "C", "C", "C", "C", "C", "Si", "Si", "Si", "Si", "Si", "Si", "C", "C", "C", "C", "C", "C", "Si", "Si", "Si", "Si", "Si", "Si", "C", "C", "C", "C", "C", "C", "Si", "Si", "Si", "Si", "Si", "Si", "C", "C", "C", "C", "C", "C", "Si", "Si", "Si", "Si", "Si", "Si", "C", "C", "C", "C", "C", "C", "Si", "Si", "Si", "Si", "Si", "Si", "C", "C", "C", "C", "C", "C", "Si", "Si", "Si", "Si", "Si", "Si", "C", "C", "C", "C", "C", "C", "Si", "Si", "Si", "Si", "Si", "Si", "C", "C", "C", "C", "C", "C", "Si", "Si", "Si", "Si", "Si", "Si", "C", "C", "C", "C", "C", "C", "Si", "Si", "Si", "Si", "Si", "Si", "Ga", "Ga", "Ga", "Ga", "Ga", "Ga", "V", "V", "Ga", "Ga", "Ga", "Ga", "V", "V", "Ga", "Ga", "Ga", "Ga", "Ga", "Ga", "V", "V", "Ga", "Ga", "Ga", "Ga", "V", "V", "Ga", "Ga", "Ga", "Ga", "Ga", "Ga", "V", "V", "Ga", "Ga", "Ga", "Ga", "V", "V", "Ga", "Ga", "Ga", "Ga", "Ga", "Ga", "V", "V"], "cartesian_positions_angstrom": [[-1.214, 0.867, -15.024], [-1.289, 3.533, -14.73], [-5.844, 3.534, -14.367], [-5.959, 0.867, -14.26], [-8.305, 4.83, -14.089], [-8.31, 2.225, -14.078], [-3.168, 3.558, -12.547], [-4.056, 0.889, -12.521], [-1.124, 0.866, -12.419], [-0.263, 3.531, -12.224], [-6.918, 3.502, -12.202], [-7.638, 0.84, -12.134], [-4.583, 0.899, -10.492], [-3.092, 3.559, -10.467], [-6.21, 3.554, -10.363], [-1.501, 0.89, -10.392], [-0.022, 3.55, -10.263], [-7.674, 0.88, -10.219], [-4.629, 4.452, -9.866], [-3.06, 1.788, -9.838], [-6.118, 1.776, -9.774], [-1.567, 4.446, -9.772], [-9.226, 1.78, -9.7], [-7.716, 4.437, -9.666], [-4.622, 4.449, -7.93], [-3.072, 1.784, -7.917], [-6.128, 1.778, -7.873], [-1.56, 4.447, -7.872], [-9.234, 1.77, -7.826], [-7.698, 4.433, -7.807], [-4.603, 2.677, -7.266], [-3.092, 0.01, -7.266], [-6.143, 0.002, -7.242], [-1.548, 2.669, -7.241], [-7.681, 2.653, -7.22], [-0.016, 5.323, -7.215], [-6.148, 5.329, -5.345], [-7.687, 2.656, -5.332], [-3.085, 5.336, -5.359], [-4.61, 2.673, -5.359], [-0.008, -0.004, -5.329], [-1.544, 2.668, -5.344], [-7.69, 4.439, -4.721], [-0.004, 1.776, -4.719], [-4.613, 4.444, -4.724], [-6.146, 1.776, -4.722], [-1.548, 4.443, -4.721], [-3.08, 1.78, -4.725], [-7.692, 4.441, -2.831], [0.0, 1.776, -2.831], [-4.615, 4.441, -2.831], [-6.153, 1.776, -2.831], [-1.538, 4.441, -2.831], [-3.077, 1.776, -2.831], [0.0, 3.553, -2.204], [-1.538, 0.888, -2.204], [-6.153, 3.553, -2.204], [-7.692, 0.888, -2.204], [-3.077, 3.553, -2.204], [-4.615, 0.888, -2.204], [0.0, 3.553, -0.317], [-1.538, 0.888, -0.317], [-6.153, 3.553, -0.317], [-7.692, 0.888, -0.317], [-3.077, 3.553, -0.317], [-4.615, 0.888, -0.317], [-6.153, 5.329, 0.314], [-7.692, 2.664, 0.314], [-3.077, 5.329, 0.314], [-4.615, 2.664, 0.314], [0.0, 0.0, 0.314], [-1.538, 2.664, 0.314], [-6.153, 5.329, 2.206], [-7.692, 2.664, 2.206], [-3.077, 5.329, 2.206], [-4.615, 2.664, 2.206], [0.0, 0.0, 2.206], [-1.538, 2.664, 2.206], [0.0, 3.553, 2.831], [-1.538, 0.888, 2.831], [-6.153, 3.553, 2.831], [-7.692, 0.888, 2.831], [-3.077, 3.553, 2.831], [-4.615, 0.888, 2.831], [0.0, 3.556, 4.722], [-1.538, 0.892, 4.721], [-6.154, 3.545, 4.726], [-7.685, 0.886, 4.724], [-3.083, 3.552, 4.724], [-4.616, 0.881, 4.726], [-7.687, 4.439, 5.35], [0.008, 1.778, 5.338], [-4.623, 4.434, 5.358], [-6.147, 1.771, 5.36], [-1.544, 4.444, 5.338], [-3.083, 1.775, 5.346], [-9.213, 1.777, 7.223], [-1.553, 4.445, 7.223], [-3.083, 1.775, 7.239], [-7.688, 4.439, 7.245], [-4.632, 4.432, 7.261], [-6.14, 1.768, 7.265], [-1.53, 2.66, 7.826], [-9.236, 5.325, 7.839], [-3.101, 5.327, 7.867], [-7.672, 2.664, 7.876], [-4.609, 2.663, 7.911], [-6.162, 5.327, 7.912], [-1.513, 2.655, 9.695], [-0.021, 5.318, 9.722], [-3.123, 5.322, 9.765], [-7.654, 2.66, 9.779], [-6.179, 5.324, 9.848], [-4.593, 2.658, 9.855], [-1.572, 4.422, 10.311], [-9.208, 1.762, 10.34], [-3.019, 1.762, 10.386], [-7.741, 4.428, 10.418], [-6.136, 1.77, 10.503], [-4.642, 4.437, 10.506], [-1.814, 4.357, 12.642], [-2.172, 1.694, 12.655], [-8.842, 1.708, 12.7], [-8.412, 4.374, 12.807], [-5.155, 4.413, 13.061], [-5.862, 1.746, 13.115], [-0.763, 3.041, 14.605], [-0.754, 0.368, 14.603], [-3.184, 4.375, 14.756], [-3.247, 1.71, 14.851], [-7.787, 1.715, 15.212], [-7.791, 4.378, 15.359], [-5.488, 0.387, 15.524], [-5.486, 3.048, 15.518], [-1.24, 1.709, 16.8], [-1.187, 4.375, 16.811], [-3.875, 1.712, 17.295], [-3.88, 4.379, 17.261], [-6.492, 1.713, 17.747], [-6.516, 4.377, 17.751], [-2.243, 0.364, 18.902], [-2.244, 3.061, 18.904], [-9.085, 1.712, 19.126], [-9.063, 4.376, 19.133], [-4.462, 1.711, 19.864], [-4.478, 4.375, 19.844], [-6.848, 0.385, 20.048], [-6.851, 3.038, 20.046], [-1.914, 1.711, 21.164], [-1.898, 4.376, 21.166], [-8.492, 1.71, 21.687], [-8.488, 4.376, 21.7], [-5.842, 1.71, 22.212], [-5.861, 4.375, 22.214], [-0.925, 0.389, 23.308], [-0.922, 3.032, 23.311], [-3.293, 1.71, 23.512], [-3.28, 4.375, 23.543], [-7.905, 1.71, 24.245], [-7.932, 4.374, 24.267], [-5.49, 0.366, 24.477], [-5.488, 3.053, 24.474], [-1.252, 1.711, 25.62], [-1.212, 4.376, 25.608], [-3.844, 1.709, 26.075], [-3.834, 4.374, 26.129], [-6.499, 1.705, 26.555], [-6.563, 4.372, 26.542], [-2.265, 0.381, 27.955], [-2.266, 3.039, 27.956]]}}], "notes_on_the_results": {"notes": ["the search could add or remove atoms at the chemical potentials given, as if from a reservoir, and the interface energy includes what that gained; had the two crystals been their only source, with pure elements left over, the same cells would give 1.84 J/m², or less if those elements reacted in turn"]}, "run_times": ["structure search with the learned potential PET-MAD, 2 runs (170 to 228 atoms): 993 to 1,735 s each on 16 vCPUs (AMD EPYC).", "r²SCAN relaxation in our DFT code, 2 runs (170 to 228 atoms): 299 to 1,105 s each on 16 vCPUs (Intel Xeon).", "r²SCAN single point in our DFT code (228 atoms): 2,438 s on 16 vCPUs (AMD EPYC).", "r²SCAN single point in our DFT code (170 atoms): 287 s on 16 vCPUs (Intel Xeon)."]}